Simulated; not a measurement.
{"formula": "Sc2SiO4(CO3)", "space_group": "P-1", "property": "Seebeck coefficient against doping and temperature", "of": {"carriers": "holes"}, "method": {"name": "Boltzmann equation at a constant relaxation time, on r²SCAN's bands with spin–orbit coupling", "program": "The DFT code and BoltzTraP2 26.3.1", "known_error": "In our only tests with gaps over 1 eV in r²SCAN, on three oxides and TiCoSb, whose gaps reach 2.2 eV, it fell short of all 14 measured coefficients, typically by a third."}, "notes": ["BoltzTraP2 interpolated the bands from 106 k-points that symmetry leaves distinct, and misses further points near the edges by about 3 meV.", "Each mass is that of one parabolic band with as many holes and the same conductivity or Seebeck coefficient.", "The values without an axis are for grains of all orientations side by side. In so low a symmetry the axes are the conductivity's principal ones, which are found anew at each doping and temperature.", "While one sign of carrier conducts, the coefficient depends on how the relaxation time changes with energy, and not on its length. The second set of values has scattering in proportion to the density of states, which in doped crystals missed measurements by more, nearly always falling short, and sometimes had the wrong sign.", "Doping only moves the Fermi level in the static crystal's bands, which is crude at 10²¹ per cm³. Phonon drag and polarons are left out, and whether the crystal can be so doped or so heated isn't calculated.", "The remaining notes are on the crystal's structure and ground state.", "The gap in r²SCAN is typically 20 to 30% too narrow, by our tests."], "caution": "Some of these results are doubtful; see the notes after them.", "structure": {"cell": {"a": 6.194, "b": 6.33, "c": 6.38, "alpha": 94.26, "beta": 94.84, "gamma": 116.1}, "sites": [["Sc", "2i", 0.25, 0.3091, 0.0831], ["Sc", "2i", 0.2506, 0.8229, 0.3289], ["Si", "2i", 0.2321, 0.751, 0.8388], ["C", "2i", 0.3012, 0.2645, 0.5798], ["O", "2i", 0.0406, 0.4599, 0.2325], ["O", "2i", 0.1461, 0.2491, 0.7033], ["O", "2i", 0.1722, 0.913, 0.019], ["O", "2i", 0.2314, 0.1663, 0.3838], ["O", "2i", 0.358, 0.9003, 0.652], ["O", "2i", 0.4042, 0.6497, 0.9541], ["O", "2i", 0.4726, 0.6296, 0.3529]], "relaxed_in": "r²SCAN", "starting_structure": "a guess, made by putting other elements into another crystal's structure, and relaxing or resizing it with learned potentials"}, "values": {"net_doping_per_cm3": [1e+18, 1e+19, 1e+20, 1e+21], "seebeck_coefficient_microvolt_per_K": {"300 K": [735, 537, 340, 152], "600 K": [784, 585, 387, 186], "900 K": [802, 603, 404, 202]}, "seebeck_coefficient_with_scattering_by_density_of_states_microvolt_per_K": {"300 K": [677, 479, 284, 116], "600 K": [766, 568, 370, 179], "900 K": [799, 601, 402, 204]}, "seebeck_coefficient_by_axis_microvolt_per_K": {"best conducting": {"300 K": [744, 546, 348, 159], "600 K": [788, 590, 391, 189], "900 K": [802, 604, 405, 201]}, "second": {"300 K": [722, 524, 328, 145], "600 K": [779, 581, 382, 182], "900 K": [803, 605, 406, 206]}, "third": {"300 K": [706, 507, 309, 113], "600 K": [754, 556, 357, 158], "900 K": [792, 594, 396, 199]}}, "conductivity_over_relaxation_time_1e18_per_ohm_m_s": {"300 K": [0.0045, 0.045, 0.44, 4.0], "600 K": [0.0033, 0.033, 0.32, 3.0], "900 K": [0.0025, 0.025, 0.25, 2.3]}, "conductivity_over_relaxation_time_by_axis_1e18_per_ohm_m_s": {"best conducting": {"300 K": [0.0093, 0.093, 0.92, 8.7], "600 K": [0.0072, 0.072, 0.72, 6.7], "900 K": [0.0057, 0.057, 0.56, 5.2]}, "second": {"300 K": [0.0026, 0.026, 0.25, 2.2], "600 K": [0.0018, 0.018, 0.18, 1.6], "900 K": [0.0014, 0.014, 0.14, 1.2]}, "third": {"300 K": [0.0015, 0.015, 0.15, 1.1], "600 K": [0.00084, 0.0084, 0.082, 0.69], "900 K": [0.00059, 0.0059, 0.058, 0.52]}}, "fermi_level_below_the_valence_band_top_eV": {"300 K": [-0.16, -0.1, -0.04, 0.03], "600 K": [-0.38, -0.26, -0.14, -0.01], "900 K": [-0.6, -0.42, -0.25, -0.06]}, "conductivity_mass_in_electron_masses": {"300 K": [6.3, 6.3, 6.4, 7.0], "600 K": [8.6, 8.6, 8.7, 9.4], "900 K": [11, 11, 11, 12]}, "seebeck_mass_in_electron_masses": {"300 K": [6.5, 6.5, 6.5, 6.2], "600 K": [4.7, 4.7, 4.7, 4.2], "900 K": [3.6, 3.6, 3.6, 3.3]}, "highest_power_factor_over_relaxation_time_1e10_W_per_m_K2_s": {"300 K": 9.5, "600 K": 10, "900 K": 9.5}, "doping_at_that_power_factor_per_cm3": {"300 K": 8e+20, "600 K": 9e+20, "900 K": 1e+21}, "seebeck_coefficient_at_that_power_factor_microvolt_per_K": {"300 K": 170, "600 K": 192, "900 K": 202}, "gap_of_these_bands_eV": 4.33}, "ground_state": {"method": "r²SCAN", "program": "dft", "energy_above_hull_meV_per_atom": 4, "magnetic_order": "none"}, "notes_on_the_results": {"notes": ["The holes are so heavy that they may hop rather than move in bands, which the calculation assumes.", "The bands have a gap of 4.33 eV, against a gap of 4.33 eV without spin–orbit coupling.", "Within 0.3 eV of their top, the valence bands have maxima at the zone-boundary point k = (0, 0.5, −0.5) (one valley) and at the zone-boundary point k = (−0.5, 0.5, 0.5) (one valley, 0.30 eV lower). Here k is in the reciprocal axes of the conventional cell. Valleys with a barrier of under 15 meV between them count as one.", "The highest power factor is sought among the dopings of 10¹⁷ to 10²¹ per cm³ that give the coefficient the carriers' own sign, and leave the Fermi level within 0.5 eV of the gap. At 900 K it is still rising at one of those limits."]}, "run_times": {"this_property": ["r²SCAN+SOC single point with band energies, 2 runs (22 atoms, 48 k-points): 18 s (bands at 40 k-points) and 46 s (bands at 106 k-points) on 16 vCPUs.", "BoltzTraP2, band interpolation and Boltzmann transport (22 atoms, 19 bands, 106 irreducible k-points): 8 s on 4 vCPUs (AMD EPYC).", "BoltzTraP2, band interpolation and search for valleys (22 atoms, 19 bands, 106 irreducible k-points): 2 s on 4 vCPUs (AMD EPYC).", "Together these used 18 vCPU-minutes."]}}